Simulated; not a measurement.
{"formula": "C6H5K2NaO7", "space_group": "P-1", "property": "Bader charges", "method": {"name": "r²SCAN+rVV10, with Bader's analysis of the density", "program": "our DFT code", "known_error": "In our tests on over 100 crystals, our DFT code's and VASP's mean charges of an element differed by 0.01 e in the median, and by about 0.3 e at most, in perchlorates, where our DFT code's match a calculation with all the electrons."}, "notes": ["Sites are numbered by element in the order of the structure's list, and are given only where an element's atoms differ by 0.05 e or more.", "A Bader charge is not an oxidation state: in a salt it's usually smaller, and in an alloy it also counts how the atoms share the space.", "Our own script averages the atoms' charges, and gives any maximum of the density on a bond between two like atoms of a non-metal or metalloid to those atoms.", "The remaining notes are on the crystal's structure and ground state.", "The gap in r²SCAN+rVV10 is typically 20 to 30% too narrow, by our tests."], "structure": {"cell": {"a": 5.444, "b": 7.608, "c": 11.073, "alpha": 82.37, "beta": 88.73, "gamma": 83.83}, "sites": [["K", "2i", 0.2363, 0.4572, 0.1369], ["K", "2i", 0.2511, 0.635, 0.4129], ["Na", "2i", 0.2481, 0.1289, 0.4038], ["H", "2i", 0.0084, 0.8225, 0.8172], ["H", "2i", 0.0419, 0.1187, 0.8671], ["H", "2i", 0.2643, 0.0016, 0.9697], ["H", "2i", 0.2761, 0.7025, 0.8853], ["H", "2i", 0.3482, -0.0253, 0.192], ["C", "2i", 0.2041, 0.7845, 0.8023], ["C", "2i", 0.2392, 0.0775, 0.8785], ["C", "2i", 0.2374, 0.6733, 0.6962], ["C", "2i", 0.2709, 0.0563, 0.656], ["C", "2i", 0.3333, 0.9546, 0.7839], ["C", "2i", 0.3759, 0.2429, 0.8767], ["O", "2i", 0.0493, 0.0673, 0.6227], ["O", "2i", 0.0462, 0.6206, 0.6553], ["O", "2i", 0.2623, 0.3783, 0.9138], ["O", "2i", 0.3999, 0.7667, 0.1588], ["O", "2i", 0.4071, 0.0912, 0.2023], ["O", "2i", 0.4415, 0.1222, 0.5933], ["O", "2i", 0.452, 0.6426, 0.654]], "relaxed_in": "r²SCAN+rVV10", "starting_structure": "a measured one from the Crystallography Open Database"}, "values": {"mean_charges_e": {"K": 0.88, "Na": 0.89, "H": 0.16, "C": 0.94, "O": -1.3}, "charges_of_unlike_sites_e": {"H1": 0.03, "H2": 0.05, "H3": 0.06, "H4": 0.04, "H5": 0.62, "C1": -0.02, "C2": -0.04, "C3": 1.73, "C4": 1.72, "C5": 0.53, "C6": 1.72, "O1": -1.32, "O2": -1.33, "O3": -1.31, "O4": -1.3, "O5": -1.21, "O6": -1.31, "O7": -1.31}, "mean_basin_volumes_Å3": {"K": 19.6, "Na": 8.1, "H": 5.1, "C": 6.0, "O": 16.6}}, "ground_state": {"method": "r²SCAN+rVV10", "program": "our DFT code", "energy_above_hull_meV_per_atom": 104, "magnetic_order": "none"}, "run_times": {"this_property": ["Our DFT code, r²SCAN+rVV10 single point with Bader charges (42 atoms, 100 k-points): 33 s on 16 vCPUs (AMD EPYC)."]}}